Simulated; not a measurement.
{"formula": "SrPd4F12", "space_group": "Im-3", "property": "altermagnetism and spin splitting", "method": {"name": "r²SCAN", "program": "The DFT code and BoltzTraP2 26.3.1", "known_error": "Its classing of a given order agreed with a second analysis for all 137 antiferromagnets in our tests, and r²SCAN overstated the largest splitting by 40% in the one metal that we set against photoemission (Yang et al., arXiv:2405.12575)."}, "notes": ["These values belong to the calculated collinear order, which may well not be the real one, and another order would have others.", "A mean splitting is over a k-mesh with points where symmetry allows no splitting, which in our tests made it typically 5% too low, and can hide most of a small one.", "The remaining notes are on the crystal's structure and ground state.", "Without a U, r²SCAN can turn an insulating oxide or halide with moments into a metal.", "r²SCAN can give a metal moments that are too large, or that the real one lacks, and can choose the wrong order."], "caution": "Some of these results are doubtful; see the notes after them.", "structure": {"cell": {"a": 8.073}, "sites": [["Sr", "2a", 0, 0, 0], ["Pd", "8c", 0.25, 0.25, 0.25], ["F", "24g", 0, 0.1927, 0.2678]], "relaxed_in": "r²SCAN", "starting_structure": "a calculated one from the Alexandria database"}, "values": {"is_altermagnet": true, "wave_type": "d", "mean_splitting_in_the_top_1_eV_of_filled_states_eV": 0.018, "mean_splitting_in_the_bottom_1_eV_of_empty_states_eV": 0.015, "largest_splitting_in_those_filled_states_eV": 0.092, "largest_spin_polarisation_of_a_current_percent": null, "is_clearly_below_other_sorts_of_order": null, "best_other_order_less_best_altermagnet_meV_per_magnetic_atom": 12}, "ground_state": {"method": "r²SCAN", "program": "dft", "energy_above_hull_meV_per_atom": 55, "magnetic_order": "antiferromagnetic"}, "notes_on_the_results": {"notes": ["In the calculated order, spins are opposed in 2/3 of the Pd–Pd pairs at 4.04 Å and in 2/3 at 5.71 Å. The real crystal's pattern can be another.", "It is an altermagnet, of d-wave type. No translation or inversion takes one spin's atoms to the other's, but a twofold rotation does. So the two spins' bands are split, with a sign that changes across two surfaces through Γ. Of the orders that were searched, the best that isn't an altermagnet lies 12 meV per Pd higher. That compares the best order of each sort on the structure and k-points of the search's rougher runs, and so leaves out what each gains by relaxing. An order that alternates from cell to cell is no altermagnet. For each of the 4 distinct ways to double the cell, the one that is most like this order was also run, with no atom moved from this order's own relaxed structure. The lowest of those, which alternates across the (110) planes, lies 33 meV per Pd higher. The energy that is given for the best other order counts the lowest of the doubled cells too.", "The splittings leave out spin–orbit coupling, and are between each band and the same band of the other spin at its k-point. The largest splitting found in the top 1 eV of the filled states is 0.092 eV, between −0.33 and −0.24 eV from the Fermi level, at a point near k = (0.38, 0.25, 0.08). Bands are paired in order of energy, which understates a splitting where they cross. By BoltzTraP2, at 300 K and with one relaxation time for both spins, a current is polarised by 4% at most, which is less than the k-mesh resolves. Here k is in the reciprocal axes of the conventional cell.", "The remaining notes are on the crystal's structure and ground state.", "In its magnetic order, a distortion strains the crystal by up to 2.8% and shifts atoms by up to 0.08 Å, which is averaged out in the structure that is given."]}, "run_times": {"this_property": ["BoltzTraP2, band interpolation and Boltzmann transport for one spin (17 atoms, 4 bands, 216 irreducible k-points): 3 s on 16 vCPUs (AMD EPYC).", "r²SCAN single point, 5 runs (spin-polarised): from 27 s (17 atoms, 6×6×6 k-mesh) to 70 s (34 atoms, 108 k-points) on 16 vCPUs (AMD EPYC), summing to 4.0 min.", "Together these used 66 vCPU-minutes."]}}